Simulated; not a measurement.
{"formula": "SnS2", "space_group": "P-3m1", "property": "point defect", "of": {"defect": "interstitial H"}, "method": {"name": "HSE06 supercell at one k-point, with the atoms held where r²SCAN+rVV10 left them after a search in PBEsol, and corrected for its size", "program": "VASP 6.6.1, with our DFT code for the band gap and the permittivities, and pydefect 0.10.1 for the correction", "known_error": "This sort of defect wasn't checked systematically, but donors' levels deeper than 0.1 eV were 0.3 eV from measured ones on average, and anion vacancies' 0.5 eV."}, "notes": ["Charges from +1 to −1 were calculated, in a supercell of 54 atoms whose images lie 11.0 Å apart. There, at one mean-value k-point, away from Γ, VASP relaxed eleven defect structures with PBEsol, and then, with r²SCAN+rVV10, the best at each charge that the defect held. A relaxation stops, often at its first step in the second functional, once it is predicted to gain under 4 meV more in the first or 8 meV in the second, and that gain is counted. One that runs out of steps may have up to 50 meV left. The size correction (after Kumagai and Oba) uses a static permittivity of 5.6 to 17.0 by axis.", "VASP then ran HSE06 on three of the defect's structures and on the perfect cell, with the atoms held. Those are the states that were stable in r²SCAN or might become so, and the hybrid hasn't tested any other charge. The valence-band top is the perfect cell's highest level, moved by r²SCAN's step from its k-point to the true top, and the gap of 2.3 eV is HSE06's by our DFT code. These values leave out spin–orbit coupling, which hardly changes the ground state's gap.", "Only the nearest neighbours are listed, so longer bonds may be left out.", "The remaining notes are on the crystal's structure and ground state.", "The gap in r²SCAN+rVV10 is typically 20 to 30% too narrow, by our tests."], "caution": "Some of these results are doubtful; see the notes after them.", "values": {"host_band_gap_eV": 2.32, "stable_charges": [1, 0], "further_charges_may_be_stable": true, "transition_levels": [{"charges": "+1/0", "above_valence_band_eV": null, "below_conduction_band_eV": null}]}, "structure": {"cell": {"a": 3.661, "c": 5.965}, "sites": [["Sn", "1a", 0, 0, 0], ["S", "2d", "1/3", "2/3", 0.2455]], "relaxed_in": "r²SCAN+rVV10", "starting_structure": "a measured one from the Crystallography Open Database"}, "ground_state": {"method": "r²SCAN+rVV10", "program": "our DFT code", "energy_above_hull_meV_per_atom": 0, "magnetic_order": "none"}, "notes_on_the_results": {"notes": ["As the Fermi level rises through the gap, the defect's charge goes from +1 to 0. (+1/0) isn't settled: at a charge of 0, the study in r²SCAN, with self-interaction taken out, traps its electron, and the hybrid binds it less than that study does, and by under 0.6 eV if at all, on a structure from that study. It isn't known whether the defect can turn negative.", "Counting from the valence-band top, the study from r²SCAN+rVV10's energies, in the same gap, has (+1/0) at 1.92 eV. That study's energy at a charge of 0 isn't plain r²SCAN's, whose self-interaction tends to spread a carrier. The trapped electron's energy is taken from its orbital, as calculated in the same structure without that carrier. Not all of that study's levels are settled.", "At a charge of +1, it has 1 S at 1.41 Å.", "With self-interaction taken out, the study in r²SCAN traps an electron 0.39 eV from the conduction-band bottom, at a charge of 0. Methods can differ by half an eV or more on such a carrier, even on one structure.", "These further numbers aren't settled. A state at a charge of 0 isn't counted, since a carrier is bound less than in r²SCAN with its self-interaction taken out. If it is counted, then by HSE06's own states, at +1 and 0, (+1/0) lies 0.15 eV below the conduction-band bottom.", "No starting structure put a second electron into the first one's distortion, so a state with two may lie lower than any here, which would deepen its level or add one."]}, "run_times": {"this_property": ["Our DFT code, r²SCAN single point, 2 runs (3 atoms): 3 s (196 k-points) and 4 s (700 k-points) on 4 vCPUs.", "Our DFT code, r²SCAN single point with band energies, 4 runs (3 atoms): from 3 s (196 k-points, bands at 32 k-points) to 7 s (288 k-points, bands at 4 k-points) on 4 vCPUs, summing to 18 s.", "Our DFT code, HSE06 single point with band energies (3 atoms, 196 k-points, bands at 3 k-points): 13 s on 16 vCPUs (AMD EPYC).", "Our DFT code, r²SCAN DFPT Γ-point phonons, permittivity and Born charges with their ground state (3 atoms, 243 k-points, further k-points of its own for the field's response): 20 s on 4 vCPUs (AMD EPYC).", "pydefect, finite-size charge corrections, 19 runs: 2 to 4 s each on 4 vCPUs, summing to 54 s.", "Its runs, timed or not, include those on the perfect crystal, and the semilocal search for the defect's structures."]}}